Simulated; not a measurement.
{"formula": "Ba2CaPd3O6", "space_group": "Fmmm", "property": "point defect", "of": {"defect": "Ca vacancy"}, "method": {"name": "HSE06 supercell at one k-point, with the atoms held where r²SCAN left them after a search in PBEsol, and corrected for its size", "program": "VASP 6.6.1, with our DFT code for the band gap and the permittivities, and pydefect 0.10.1 for the correction"}, "notes": ["Charges from +2 to −2 were calculated, in a supercell of 96 atoms whose images lie 11.5 Å apart. There, at one mean-value k-point, away from Γ, VASP relaxed 26 defect structures with PBEsol, and then, with r²SCAN, the best at each charge that the defect held. A relaxation stops, often at its first step in the second functional, once it is predicted to gain under 4 meV more in the first or 8 meV in the second, and that gain is counted. One that runs out of steps may have up to 50 meV left. The size correction (after Kumagai and Oba) uses a static permittivity of 12 to 67 by axis.", "The remaining notes are on the crystal's structure and ground state.", "In our tests on compounds of Rh, Ir, Pd, Pt or Au with oxygen or a halogen, the gap in r²SCAN was typically 30 to 50% narrower than HSE06's, which may itself be too wide."], "caution": "Some of these results are doubtful; see the notes after them.", "values": {"stable_charges": null, "transition_levels": null}, "structure": {"cell": {"a": 8.768, "b": 11.472, "c": 15.015}, "sites": [["Ba", "8f", 0.25, 0.25, 0.25], ["Ba", "8h", 0, 0.2319, 0], ["Ca", "8i", 0, 0, 0.3291], ["Pd", "8g", 0.3257, 0, 0], ["Pd", "16n", 0.1584, 0, 0.1516], ["O", "16m", 0, 0.1175, 0.1947], ["O", "32p", 0.1875, 0.1171, 0.3986]], "relaxed_in": "r²SCAN", "starting_structure": "a measured one from the Crystallography Open Database"}, "ground_state": {"method": "r²SCAN", "program": "our DFT code", "energy_above_hull_meV_per_atom": 0, "magnetic_order": "none"}, "notes_on_the_results": {"notes": ["VASP then ran HSE06 on four of the defect's structures and on the perfect cell, with the atoms held. Those are the states that were stable in r²SCAN or might become so, and the hybrid hasn't tested any other charge. The valence-band top is the perfect cell's highest level, moved by r²SCAN's step from its k-point to the true top, and the gap of 3.1 eV is HSE06's by our DFT code.", "Its levels in HSE06 aren't settled, since not every run finished soundly.", "Counting from the valence-band top, the study from r²SCAN's energies, in the same gap, has (0/−1) not settled; (−1/−2) at 1.10 eV. Not all of that study's levels are settled.", "These further numbers aren't settled. By HSE06's own states, at −1 and −2, (−1/−2) lies 0.59 eV above the valence-band top."], "on_the_method": {"known_error": "This sort of defect wasn't checked systematically, but donors' levels deeper than 0.1 eV were 0.3 eV from measured ones on average, and anion vacancies' 0.5 eV."}}, "run_times": {"this_property": ["Our DFT code, r²SCAN single point (24 atoms, 32 k-points): 20 s on 4 vCPUs (Intel Xeon).", "Our DFT code, HSE06 single point with band energies (24 atoms, 32 k-points, bands at 5 k-points): 2.7 min on 16 vCPUs (AMD EPYC).", "Our DFT code, r²SCAN single point with band energies (24 atoms, 63 k-points, bands at 4 k-points): 27 s on 4 vCPUs (Intel Xeon).", "Our DFT code, r²SCAN DFPT Γ-point phonons, permittivity and Born charges with their ground state (24 atoms, 45 k-points, further k-points of its own for the field's response): 1.9 min on 16 vCPUs (AMD EPYC).", "Our DFT code, r²SCAN DFPT Γ-point phonons with their ground state (24 atoms, 189 k-points): 3.7 min on 16 vCPUs (AMD EPYC).", "pydefect, finite-size charge corrections, 31 runs: 2 to 8 s each on 4 vCPUs, summing to 99 s.", "Its runs, timed or not, include those on the perfect crystal, and the semilocal search for the defect's structures."]}}